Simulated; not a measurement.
{"formula": "LaFeIn", "space_group": "C2/m", "property": "magnetic ground state among collinear orders", "method": {"name": "r²SCAN", "program": "dft", "known_error": "On metals of V to Ni other than oxides and halides in our tests, it told rightly whether a magnet has a net moment or is an antiferromagnet in 82 of 96, made strong magnets' net moments 14% too large on average, and gave moments to 13 of 22 that have no magnetic order. Its competing phases and elements may have used any of our builds. Put on one zero, their energies agreed within 0.13 meV per atom in nine of ten, but about one magnetic run in fifty ended in another state."}, "notes": ["The moments are spins alone, and a site's is that within a sphere whose radius is about 0.4 of its atom's shortest bond.", "r²SCAN puts the magnetic metals Cr, Fe and Co too low in energy beside many of their compounds, so one that has been made can seem unstable, most of all where that element is among its competing phases.", "Plain r²SCAN's moments in the antiferromagnetic metals that we tested were about right where the measured ones are large, but 1 to 2 μB too high where those are about 2 μB or less. Plain r²SCAN also gives moments, small or large, to many metals that have no magnetic order."], "caution": "Some of these results are doubtful; see the notes after them.", "structure": {"cell": {"a": 13.034, "b": 4.375, "c": 5.299, "beta": 106.75}, "sites": [["La", "4i", 0.1266, 0, 0.3238], ["Fe", "4i", 0.2135, 0, 0.8992], ["In", "4i", 0.4183, 0, 0.2066]], "relaxed_in": "r²SCAN", "starting_structure": "a calculated one from the Alexandria database"}, "values": {"magnetic_order": "antiferromagnetic", "kind_of_order_is_decided_in_this_method": true, "net_moment_μB_per_formula_unit": 0.0, "site_moments_μB": {"La": [0.1, -0.1], "Fe": [2.5, -2.5]}, "list_of_orders": [{"order": "parallel spins", "energy_meV_per_magnetic_atom": 0}, {"order": "the ground state's order (spins opposed in none of the Fe–Fe pairs at 2.52 Å, none at 5.10 Å and all at 5.80 Å)", "energy_meV_per_magnetic_atom": 2.2}, {"order": "spins opposed in none of the Fe–Fe pairs at 2.52 Å, all at 5.10 Å and none at 5.80 Å", "energy_meV_per_magnetic_atom": 7.5}, {"order": "spins opposed in none of the Fe–Fe pairs at 2.52 Å, all at 5.10 Å and all at 5.80 Å", "energy_meV_per_magnetic_atom": 12.8}, {"order": "spins opposed in all of the Fe–Fe pairs at 2.52 Å, all at 5.10 Å and none at 5.80 Å", "energy_meV_per_magnetic_atom": 225}]}, "ground_state": {"method": "r²SCAN", "program": "dft", "energy_above_hull_meV_per_atom": 234}, "notes_on_the_results": {"notes": ["By their coarse meshes of k-points, the list's energies can be several meV off.", "Spins are parallel out to 5.30 Å, and opposed in all of the Fe–Fe pairs at 5.94 Å and in all at 5.96 Å. The spins form (101) layers 1.0 to 1.2 Å apart, two up and two down.", "This is the lowest state found from 14 collinear starts. The list's distances and energies, per Fe, are from rougher runs with fewer k-points, on the structure relaxed from parallel spins. With the two compared states relaxed and with the full k-points, this state lies 5.9 meV per Fe below parallel spins. The list leaves out further states, from +128 up."]}}